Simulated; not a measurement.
{"material": "Mg2Ir5SiB2", "space_group": "P4/mbm (127)", "method": "Plane-wave PAW DFT in our DFT code, on a perfect, fully ordered crystal, which may really be disordered, or stable only at another pressure or temperature. The main method, r²SCAN, relaxed it at 0 K within its space group, and searched its primitive cell for a lower electronic or magnetic state. Its Fermi surface is in r²SCAN, PBEsol, LAK (the meta-GGA of Lebeda, Aschebrock and Kümmel), HSE06 and r²SCAN with spin–orbit coupling, all from that structure and any moments, with no further search. Spin–orbit coupling is left out unless it's named. The interpolated bands were cut into sheets at a row of energies, for a thermal mean at 295 K, and Chambers's formula was summed over the electrons' semiclassical orbits on them, without magnetic breakdown. Except in any section on phonons, the scattering isn't calculated. Every state is assumed to have either the same mean free path λ or the same relaxation time, whose size then cancels from the weak-field Hall coefficient. In r²SCAN, PBEsol, LAK, HSE06 and r²SCAN with spin–orbit coupling the sheets are the program's coarser ones, since the run with the usual ones failed. The Hall tensors for assumed scattering in r²SCAN, PBEsol, LAK, HSE06 and r²SCAN with spin–orbit coupling, at 295 K, and any bands' parts of them, come instead from further runs, in which our own code summed the weak-field limit of Chambers's formula over the sheets' triangles, with no orbits. Those sheets were cut at the usual accuracy, though in PBEsol and LAK without the program's optional refinement.", "definitions": "The Hall tensor R is that of E = (R B) × J, and is negative for electrons. Its mean is a third of its trace. The Hall density is 1/|eR|, from that mean, and counts the carriers only for a single round pocket. ρλ is the resistivity times an equal path, and its mean is that of the mean conductivity. The Hall mobility is the size of the mean R over the mean resistivity, so in an anisotropic metal it mixes directions. It's left out where the anisotropy is extreme, or puts it above the mobility for every choice of axes. The ballistic conductance is per area of the named plane. x lies along a, y in the plane of a and b, and z at right angles to both.", "tests": "Our tests, as shares of a Hall tensor's largest component (or of 0.5e-10 m³/C, if that is more), for assumed scattering: in the main method, finer meshes and sheets moved about 4,000 metals' tensors at 0 K by a median 0.3%, about one in 100 by over 10%, and the worst by 56%. Our own sum over the triangles stands in for the orbits where the usual sheets failed, where ρλ differs over tenfold between directions, or where the tensors at 0 and 295 K lie very far apart. In PBEsol, VASP with BoltzTraP2 repeated 131 cells of up to 8 atoms within a median 2.5% for equal paths and 5% for equal times, though a tenth were over about 20% off, and the worst 73%. The finer settings moved the mean transverse magnetoresistance at 100 T nm by a median 0.3% of itself and up to 20%, where it's over 0.001%. HSE06's k-mesh is twice as coarse as the others', and neither it nor the phonons' meshes were tested.", "lab_check": "Our Hall coefficients missed their lab check, which was fixed beforehand for equal paths. In 15 nonmagnetic compounds at room temperature, two of them silicides and none an aluminide, the main method's differed from the measured ones by a median 59%, with one sign wrong, and 5 of 14 elements' signs were wrong too. For equal times the compounds' differed by 57%, with no sign wrong. With the phonons' own scattering they differed by 39%, with no sign wrong, in the 14 that gave a value. Most of the measurements are of films or were read off figures, and three doubtful ones were left out. Other studies of three of our worst misses, which we looked for only afterwards, differ from those used by up to tenfold and lie nearer to ours, so these figures may overstate our errors up to twofold.", "series": ["Crystals in P4/mbm with 4 B, 2+8 Ir, 4 Mg and 2 X in the primitive cell: Hall coefficients"], "doubts": ["Some of these results are doubtful; see the notes after them."], "with_the_phonons'_scattering": "Its phonons weren't calculated, so its stability is unchecked too.", "Hall_coefficient_at_295_K_for_assumed_scattering_1e-10_m3_C": {"r²SCAN": {"equal_mean_free_paths": {"field along a": 4.26, "field along c": -12.2, "mean": -1.22}, "equal_relaxation_times": {"field along a": 3.48, "field along c": 2.26, "mean": 3.07}}, "PBEsol": {"equal_mean_free_paths": {"field along a": 4.32, "field along c": -12.3, "mean": -1.21}, "equal_relaxation_times": {"field along a": 3.66, "field along c": 2.48, "mean": 3.27}}, "LAK": {"equal_mean_free_paths": {"field along a": 4.09, "field along c": -9.99, "mean": -0.602}, "equal_relaxation_times": {"field along a": 3.17, "field along c": 3.84, "mean": 3.39}}, "HSE06": {"equal_mean_free_paths": {"field along a": 4.1, "field along c": -8.91, "mean": -0.237}, "equal_relaxation_times": {"field along a": 3.51, "field along c": 4.38, "mean": 3.8}}, "r²SCAN with spin–orbit coupling": {"equal_mean_free_paths": {"field along a": 4.33, "field along c": -5.71, "mean": 0.983}, "equal_relaxation_times": {"field along a": 3.42, "field along c": 9.64, "mean": 5.49}}}, "its_mean_for_equal_paths": {"sign": "The methods disagree on its sign.", "range_across_methods_1e-10_m3_C": 2.2, "as_percent_of_their_mean_size": 260.0, "equal_times_give_the_opposite_sign_in": ["r²SCAN", "PBEsol", "LAK", "HSE06"]}, "from_that_mean": {"r²SCAN with spin–orbit coupling": {"sign": "as of holes", "Hall_density_1e22_per_cm3": 6.35, "Hall_density_per_atom": 0.801, "Hall_mobility_for_each_nm_of_path_cm2_V_s": 0.342}}, "by_band_in_r²SCAN_for_equal_paths": {"about": "The bands near the Fermi level, upwards in energy, but for those with next to no part. Two that a screw axis sticks together on a face of the zone count as one.", "bands": [{"percent_of_the_conductivity": 7.5, "part_of_the_mean_Hall_coefficient_1e-10_m3_C": 2.36}, {"percent_of_the_conductivity": 41.3, "part_of_the_mean_Hall_coefficient_1e-10_m3_C": -1.23}, {"percent_of_the_conductivity": 51.2, "part_of_the_mean_Hall_coefficient_1e-10_m3_C": -2.35}]}, "magnetoresistance": {"about": "The rise of the resistivity in a field, in % and to no finer than 0.001, for equal paths. It depends only on the field times the path. A mean is over fields and currents along x, y and z. These values have no lab check.", "transverse_mean": {"r²SCAN": {"100 T nm": 3.7, "1000 T nm": 84.0}, "PBEsol": {"100 T nm": 3.7, "1000 T nm": 85.0}, "LAK": {"100 T nm": 3.6, "1000 T nm": 82.0}, "HSE06": {"100 T nm": 3.6, "1000 T nm": 80.0}, "r²SCAN with spin–orbit coupling": {"100 T nm": 4.3, "1000 T nm": 120.0}}, "longitudinal_mean": {"r²SCAN": {"100 T nm": 2.5, "1000 T nm": 44.0}, "PBEsol": {"100 T nm": 2.5, "1000 T nm": 44.0}, "LAK": {"100 T nm": 2.5, "1000 T nm": 43.0}, "HSE06": {"100 T nm": 2.5, "1000 T nm": 43.0}, "r²SCAN with spin–orbit coupling": {"100 T nm": 2.1, "1000 T nm": 33.0}}, "in_r²SCAN_at_100_T_nm": {"field along x": {"current along x": 3.7, "current along y": 5.5, "current along z": 0.9}, "field along y": {"current along x": 5.5, "current along y": 3.7, "current along z": 0.9}, "field along z": {"current along x": 4.6, "current along y": 4.6, "current along z": 0.19}}}, "Fermi_surface": {"r²SCAN": {"rho_lambda_1e-16_ohm_m2": {"along a": 35.2, "along c": 16.9, "mean": 25.9}, "mean_speed_1e5_m_s": 8.38, "ballistic_conductance_1e15_S_m2": {"(001)": 0.371, "(100)": 0.224, "(110)": 0.216, "(101)": 0.362, "(111)": 0.355}}, "PBEsol": {"rho_lambda_1e-16_ohm_m2": {"along a": 34.7, "along c": 17.0, "mean": 25.8}, "mean_speed_1e5_m_s": 7.85, "ballistic_conductance_1e15_S_m2": {"(001)": 0.369, "(100)": 0.227, "(110)": 0.219, "(101)": 0.36, "(111)": 0.353}}, "LAK": {"rho_lambda_1e-16_ohm_m2": {"along a": 35.7, "along c": 16.7, "mean": 25.9}, "mean_speed_1e5_m_s": 8.6, "ballistic_conductance_1e15_S_m2": {"(001)": 0.374, "(100)": 0.221, "(110)": 0.213, "(101)": 0.365, "(111)": 0.357}}, "HSE06": {"rho_lambda_1e-16_ohm_m2": {"along a": 37.1, "along c": 16.7, "mean": 26.3}, "mean_speed_1e5_m_s": 9.6, "ballistic_conductance_1e15_S_m2": {"(001)": 0.373, "(100)": 0.215, "(110)": 0.209, "(101)": 0.364, "(111)": 0.356}}, "r²SCAN with spin–orbit coupling": {"rho_lambda_1e-16_ohm_m2": {"along a": 42.4, "along c": 17.5, "mean": 28.7}, "mean_speed_1e5_m_s": 6.93, "ballistic_conductance_1e15_S_m2": {"(001)": 0.36, "(100)": 0.197, "(110)": 0.197, "(101)": 0.346, "(111)": 0.337}}}, "at_0_K": {"Hall_coefficient_1e-10_m3_C": {"r²SCAN": {"equal_mean_free_paths": {"field along a": 4.33, "field along c": -15.5, "mean": -2.28}, "equal_relaxation_times": {"field along a": 3.59, "field along c": 0.763, "mean": 2.65}}}, "largest_change_of_a_component_with_finer_meshes_and_sheets_in_r²SCAN": {"equal_mean_free_paths": {"1e-10_m3_C": 0.14, "percent_of_the_largest_component": 0.9}, "equal_relaxation_times": {"1e-10_m3_C": 0.047, "percent_of_the_largest_component": 1.3}}}, "copper_calculated_likewise": {"Hall_coefficient_at_295_K_1e-10_m3_C": {"with_the_phonons'_scattering": {"r²SCAN": -0.399, "PBEsol": -0.389, "RPBE": -0.477}, "equal_mean_free_paths": {"r²SCAN": -0.357, "PBEsol": -0.358, "LAK": -0.35, "HSE06": -0.375}, "equal_relaxation_times": {"r²SCAN": -0.452, "PBEsol": -0.453, "LAK": -0.444, "HSE06": -0.472}}, "transverse_magnetoresistance_at_100_T_nm_percent": {"r²SCAN": 0.027, "PBEsol": 0.027, "LAK": 0.027, "HSE06": 0.028}}, "structure_in_r²SCAN": {"conventional_cell": {"lengths_A": [9.3365, 9.3365, 2.8935], "angles_deg": [90.0, 90.0, 90.0]}, "primitive_vectors_A": [[9.3365, 0.0, 0.0], [0.0, 9.3365, 0.0], [0.0, 0.0, 2.8935]], "fractional_sites": [["Mg", 0.175, 0.675, 0.0], ["Mg", 0.825, 0.325, 0.0], ["Mg", 0.325, 0.175, 0.0], ["Mg", 0.675, 0.825, 0.0], ["Ir", 0.0, 0.5, 0.5], ["Ir", 0.5, 0.0, 0.5], ["Ir", 0.0722, 0.2092, 0.5], ["Ir", 0.9278, 0.7908, 0.5], ["Ir", 0.7908, 0.0722, 0.5], ["Ir", 0.2092, 0.9278, 0.5], ["Ir", 0.4278, 0.7092, 0.5], ["Ir", 0.5722, 0.2908, 0.5], ["Ir", 0.7092, 0.5722, 0.5], ["Ir", 0.2908, 0.4278, 0.5], ["Si", 0.0, 0.0, 0.0], ["Si", 0.5, 0.5, 0.0], ["B", 0.3741, 0.8741, 0.0], ["B", 0.6259, 0.1259, 0.0], ["B", 0.1259, 0.3741, 0.0], ["B", 0.8741, 0.6259, 0.0]]}, "notes_on_the_results": {"doubts": ["In HSE06 the program warned of a possible lower state, with a gap or unpaired spins, though true metals can get that warning too. None was searched for.", "The mean Hall coefficient's sign depends on the scattering: r²SCAN's for equal paths is the opposite of that for equal times, and so may be wrong.", "In r²SCAN its bands' parts of the mean Hall coefficient for equal paths nearly cancel, so unequal scattering could change even its sign.", "In r²SCAN its ρλ differs 2.1-fold between directions, so a polycrystal's Hall coefficient can lie far from this mean."]}, "run_times": ["r²SCAN relaxation of the crystal, with a search for lower electronic states, in our DFT code (20 atoms): 262 s on 32 vCPUs (AMD EPYC 9755).", "r²SCAN Fermi sheets at 295 K, with their orbits in a magnetic field, in our DFT code, in which at least one calculation stopped for want of memory: 157 s on 16 vCPUs (Intel Xeon).", "r²SCAN Fermi sheets at 295 K, with their orbits in a magnetic field, in our DFT code (20 atoms): 72 s on 16 vCPUs (Intel Xeon).", "r²SCAN Fermi sheets at 0 K, with their orbits in a magnetic field, in our DFT code, 2 runs (20 atoms): 46 to 90 s each on 16 vCPUs (AMD EPYC).", "PBEsol Fermi sheets at 295 K, with their orbits in a magnetic field, in our DFT code, in which at least one calculation stopped for want of memory: 100 s on 16 vCPUs (AMD EPYC).", "PBEsol Fermi sheets at 295 K, with their orbits in a magnetic field, in our DFT code (20 atoms): 38 s on 16 vCPUs (AMD EPYC).", "LAK Fermi sheets at 295 K, with their orbits in a magnetic field, in our DFT code, in which at least one calculation stopped for want of memory: 480 s on 16 vCPUs (Intel Xeon).", "LAK Fermi sheets at 295 K, with their orbits in a magnetic field, in our DFT code (20 atoms): 56 s on 16 vCPUs (AMD EPYC).", "HSE06 Fermi sheets at 295 K, with their orbits in a magnetic field, in our DFT code, in which at least one calculation stopped for want of memory: 249 s on 16 vCPUs (Intel Xeon).", "HSE06 Fermi sheets at 295 K, with their orbits in a magnetic field, in our DFT code (20 atoms): 97 s on 16 vCPUs (Intel Xeon).", "r²SCAN with spin–orbit coupling Fermi sheets at 295 K, with their orbits in a magnetic field, in our DFT code, in which at least one calculation stopped for want of memory: 499 s on 16 vCPUs (AMD EPYC).", "r²SCAN with spin–orbit coupling Fermi sheets at 295 K, with their orbits in a magnetic field, in our DFT code (20 atoms): 125 s on 16 vCPUs (AMD EPYC).", "r²SCAN Fermi sheets at 295 K, for the sum over their triangles, in our DFT code (20 atoms): 320 s on 16 vCPUs (AMD EPYC).", "PBEsol Fermi sheets at 295 K, for the sum over their triangles, in our DFT code (20 atoms): 39 s on 16 vCPUs (Intel Xeon).", "LAK Fermi sheets at 295 K, for the sum over their triangles, in our DFT code (20 atoms): 44 s on 16 vCPUs (AMD EPYC).", "HSE06 Fermi sheets at 295 K, for the sum over their triangles, in our DFT code, 2 runs (20 atoms): 155 to 948 s each on 16 vCPUs (AMD EPYC, Intel Xeon).", "r²SCAN with spin–orbit coupling Fermi sheets at 295 K, for the sum over their triangles, in our DFT code, 2 runs (20 atoms): 152 to 1,314 s each on 16 vCPUs (AMD EPYC)."]}